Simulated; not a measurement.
{"material": "amorphous Co₄₂Fe₂₃B₂₁Si₁₄", "nominal_atomic_percent": {"B": 21.0, "Co": 42.0, "Fe": 23.0, "Si": 14.0}, "how_its_cells_were_made": "The learned potential PET-OMat-S 1.0 cooled 4 melts of about 100 atoms (starting temperature 2400 to 2900 K) at 65 to 81 K/ps, with its pressure corrected to DFT's, to 45% of their starting temperature, and then to 300 K in a few ps. VASP, in r²SCAN at one k-point, with collinear spin from a ferromagnetic start, then relaxed each glass's atoms and volume at 0 K. So fast a quench leaves more disorder than a real glass has, and the composition may really crystallise or unmix.", "cell": "Number 2 of 4. One cell's values scatter about the glass's.", "atoms_in_the_cell": {"B": 21, "Co": 43, "Fe": 23, "Si": 14}, "structure": {"method": "A learned potential's quench, relaxed in r²SCAN by VASP.", "cubic_cell_side_angstrom": 10.055, "positions_angstrom": {"B": [[2.34, 6.98, 0.81], [0.72, 6.91, 0.11], [3.98, 0.74, 0.05], [9.73, 9.38, 3.74], [2.6, 9.64, 2.66], [7.76, 0.81, 1.72], [6.71, 9.53, 0.96], [0.96, 2.09, 8.07], [2.37, 2.92, 5.49], [6.7, 1.68, 9.06], [6.8, 4.55, 7.67], [9.55, 7.32, 8.95], [4.72, 6.85, 5.76], [4.02, 7.93, 4.45], [0.11, 3.63, 7.68], [8.29, 0.38, 3.33], [4.1, 5.43, 2.99], [5.21, 8.48, 3.28], [3.26, 4.39, 5.83], [1.22, 6.58, 3.85], [3.96, 4.5, 8.96]], "Co": [[5.35, 8.02, 7.62], [3.29, 8.43, 6.29], [0.69, 7.62, 2.06], [4.88, 0.29, 6.83], [6.6, 2.43, 7.2], [2.13, 1.31, 4.18], [5.63, 9.86, 9.28], [8.26, 9.56, 5.17], [8.05, 0.34, 9.82], [1.73, 7.68, 8.53], [4.84, 4.17, 7.19], [5.72, 4.15, 2.47], [0.74, 0.13, 2.29], [9.6, 7.54, 4.36], [4.9, 4.77, 4.82], [0.53, 3.39, 9.6], [2.18, 5.33, 9.7], [6.15, 7.76, 1.58], [5.85, 1.51, 0.97], [2.33, 1.65, 9.49], [9.89, 5.25, 3.34], [8.01, 4.53, 1.82], [4.27, 5.43, 0.9], [7.43, 2.28, 3.09], [6.44, 6.01, 6.22], [8.9, 2.03, 8.21], [2.98, 6.26, 4.73], [2.35, 3.62, 7.68], [8.53, 8.92, 1.99], [9.72, 1.38, 4.12], [5.59, 6.61, 3.71], [5.77, 8.61, 5.29], [8.78, 6.67, 0.59], [8.5, 4.07, 6.62], [9.99, 8.93, 0.01], [1.89, 8.53, 4.1], [9.78, 2.81, 2.11], [8.05, 6.3, 8.03], [4.32, 2.38, 5.59], [5.55, 5.94, 8.64], [2.16, 5.51, 2.38], [6.39, 9.99, 2.96], [3.51, 7.53, 2.42]], "Fe": [[4.14, 7.54, 9.77], [9.61, 8.34, 7.27], [3.23, 6.07, 7.41], [2.54, 1.11, 6.78], [1.1, 4.82, 5.76], [6.03, 3.7, 9.52], [7.42, 5.15, 4.15], [0.45, 5.64, 7.96], [3.39, 9.52, 8.49], [4.5, 2.03, 8.41], [1.91, 3.27, 1.45], [7.21, 0.07, 7.51], [7.33, 8.11, 9.31], [2.28, 9.19, 0.6], [0.51, 2.47, 6.09], [8.41, 4.37, 9.23], [0.74, 9.79, 5.72], [8.06, 2.55, 0.56], [3.2, 1.35, 1.88], [4.02, 10.03, 4.27], [4.53, 9.51, 1.54], [3.41, 3.52, 3.45], [6.32, 0.94, 5.11]], "Si": [[0.18, 4.99, 1.1], [4.11, 3.1, 0.65], [7.48, 7.97, 6.58], [1.03, 9.95, 8.24], [8.94, 3.49, 4.39], [8.02, 6.82, 2.76], [5.12, 1.93, 3.23], [1.28, 7.26, 6.11], [6.62, 5.79, 0.56], [0.15, 1.25, 0.34], [8.47, 1.53, 6.06], [1.16, 3.4, 3.76], [6.51, 3.33, 5.16], [8.99, 6.12, 5.92]]}}, "density": {"method": "The volume that VASP's r²SCAN gave after the learned potential's quench.", "known_error": "Against 31 measured amorphous metals it was 3% high on average, and its root-mean-square error in a change was 9%.", "g_per_cm3": 7.25}}